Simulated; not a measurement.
{"formula": "Tl2CaCl3F", "space_group": "Immm", "property": "refractive index and optical absorption", "method": {"name": "r²SCAN+rVV10 by independent particles, moved to HSE06's gap, without excitons, local fields, phonons or spin–orbit coupling", "program": "dft", "known_error": "In our tests on 54 crystals with direct gaps over 1.2 eV, it missed the refractive index measured below the gap by 3% on average, while Abbe numbers were about a quarter too high, and absorption near the edge was often only half the measured."}, "notes": ["If p, d or f levels of Tl form a band edge, spin–orbit coupling mixes them, which can shrink the spread between polarisations.", "The onsets share the error of HSE06's gap. In our tests on ten halides of Tl or Pb, HSE06 without spin–orbit coupling missed the measured gap by 0.3 eV on average, either way.", "In our tests on five halides of Tl or Pb, HSE06's gap with the coupling was 0.4 to 1.0 eV narrower than the measured one.", "Coordinates of k are in the reciprocal axes of the conventional cell.", "The remaining notes are on the crystal's structure and ground state.", "Without spin–orbit coupling, the gap in r²SCAN+rVV10 of a halide of Tl or Pb is typically about 10% too narrow.", "With spin–orbit coupling a gap in r²SCAN+rVV10 is usually too narrow, so it needn't be nearer the real one than the gap without."], "caution": "Some of these results are doubtful; see the notes after them.", "values": {"refractive_index_at_long_wavelengths": 1.9, "electronic_permittivity": 3.62, "refractive_index_at_589_nm": 1.96, "refractive_index_at_589_nm_by_polarisation": {"along a": 1.95, "along b": 1.96, "along c": 1.97}, "birefringence_at_long_wavelengths": 0.024, "birefringence_at_589_nm": 0.019, "abbe_number": 23, "onset_of_direct_absorption_at_1_per_μm_eV": 4.04, "onset_above_band_gap_eV": 0.08, "onset_of_direct_absorption_at_10_per_μm_eV": 4.96, "direct_absorption_at_589_nm_per_μm": 0, "efficiency_of_an_ideal_solar_cell_0.5_μm_thick_by_direct_absorption_percent": 0.0}, "structure": {"cell": {"a": 4.298, "b": 5.302, "c": 16.661}, "sites": [["Tl", "4i", 0, 0, 0.3507], ["Ca", "2a", 0, 0, 0], ["Cl", "2d", 0.5, 0, 0.5], ["Cl", "4i", 0, 0, 0.1662], ["F", "2b", 0, 0.5, 0.5]], "relaxed_in": "r²SCAN+rVV10", "starting_structure": "a calculated one from the Alexandria database"}, "ground_state": {"method": "r²SCAN+rVV10", "program": "dft", "energy_above_hull_meV_per_atom": 82, "magnetic_order": "none"}, "notes_on_the_results": {"notes": ["Every transition is moved up by 0.54 eV, which makes the least direct gap 4.03 eV, as in HSE06. The band gap in HSE06 is 3.96 eV, and without phonons nothing is absorbed between the two.", "The transition across r²SCAN+rVV10's least direct gap, at the zone-boundary point k = (0.5, 0, 0.5), is allowed: its Kane energy 2|p|²/m is 1.97 eV, as a mean over polarisations (5.8 along a, 0.00 along b and 0.12 along c).", "Some polarisation reaches 1 per μm at 4.03 eV, and at 4.70 eV all of them do, a spread of 0.67 eV. By axis, it is first reached at 4.03 eV along a, 4.59 eV along b and 4.70 eV along c.", "Up to 11 eV, the mean ε₂, smoothed by 0.1 eV, has peaks of 5.9 at 6.7 eV and 2.9 at 10.5 eV.", "Spin–orbit coupling, which is left out, narrows the least direct gap by 0.25 eV, and may move the onsets by as much."]}, "run_times": {"this_property": ["HSE06 single point with band energies (7 atoms, 40 k-points, bands at 3 k-points): 5 s on 16 vCPUs (AMD EPYC).", "r²SCAN+rVV10 single point with independent-particle optics (7 atoms, 100 k-points, 50-point k-mesh for the optics, 72 bands, k·p interpolation between the k-points): 51 s on 4 vCPUs (Intel Xeon).", "r²SCAN+rVV10 single point with independent-particle optics (7 atoms, 100 k-points, 1 k-point for the optics, 21 empty bands): 23 s on 4 vCPUs (Intel Xeon).", "Together these used 6.3 vCPU-minutes."]}}